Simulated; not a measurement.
{"formula": "Na3La2CeTe6", "space_group": "C2/m", "property": "magnetic ground state among collinear orders", "method": {"name": "r²SCAN+rVV10", "program": "dft", "known_error": "On compounds of Ce, Yb and the actinides in our tests, it told rightly whether a magnet has a net moment or is an antiferromagnet in 29 of 41, and gave moments to 30 of 43 that have no magnetic order. Its competing phases and elements may have used any of our builds. Put on one zero, their energies agreed within 0.13 meV per atom in nine of ten, but about one magnetic run in fifty ended in another state."}, "notes": ["The moments are spins alone, and a site's is that within a sphere whose radius is about 0.4 of its atom's shortest bond.", "The values with spin–orbit coupling rest on a further run, with no atom moved and the spins started along c. All the others leave it out. A small change in Ce's spin doesn't show that the coupling matters little.", "r²SCAN leaves the 4f electron of trivalent Ce at the Fermi level, which can make an insulator a metal. A partly filled 4f shell has several states in r²SCAN, and a calculation can end in one that is up to 0.1 eV per atom above the lowest.", "The moment on Ce is the spin alone, without the orbital moment, which opposes the spin and is usually larger."], "caution": "Some of these results are doubtful; see the notes after them.", "values": {"magnetic_order": "antiferromagnetic", "kind_of_order_is_decided_in_this_method": false, "net_moment_μB_per_formula_unit": 0.0, "site_moments_μB": {"Ce": [1.04, -1.04]}, "with_spin_orbit": {"sizes_of_spin_moments_μB": {"Ce": 1.03}}, "without_it_on_the_same_k_points": {"sizes_of_spin_moments_μB": {"Ce": 1.04}}, "list_of_orders": [{"order": "the ground state's order (spins opposed in none of the Ce–Ce pairs at 7.86 Å and 2/3 at 7.97 Å)", "energy_meV_per_magnetic_atom": -0.3}, {"order": "spins opposed in all of the Ce–Ce pairs at 7.86 Å and 2/3 at 7.97 Å", "energy_meV_per_magnetic_atom": -0.3}, {"order": "spins opposed in all of the Ce–Ce pairs at 7.86 Å and none at 7.97 Å", "energy_meV_per_magnetic_atom": 0.0}, {"order": "parallel spins", "energy_meV_per_magnetic_atom": 0}]}, "structure": {"cell": {"a": 7.974, "b": 13.811, "c": 7.856, "beta": 109.78}, "sites": [["Na", "2a", 0, 0, 0], ["Na", "4g", 0, 0.333, 0], ["La", "4h", 0, 0.1666, 0.5], ["Ce", "2d", 0, 0.5, 0.5], ["Te", "4i", 0.2506, 0, 0.745], ["Te", "8j", 0.2472, 0.3345, 0.7452]], "relaxed_in": "r²SCAN+rVV10", "starting_structure": "a calculated one from the Alexandria database"}, "ground_state": {"method": "r²SCAN+rVV10", "program": "dft", "energy_above_hull_meV_per_atom": 0}, "notes_on_the_results": {"notes": ["By their coarse meshes of k-points, the list's energies can be several meV off.", "The magnetic order is undecided, since the lowest states are too close to rank with confidence. One of them has a net moment of 1.0 μB per formula unit, and the values are for another. Spins are parallel out to 7.86 Å, and opposed in 2/3 of the Ce–Ce pairs at 7.97 Å and in all at 9.11 Å. The spins form alternating (110) layers, 6.6 Å apart. With its spins parallel, the net moment is 1.00 μB per formula unit, which counts the spin outside the spheres too. The spins lie 7.9 Å or more apart and hardly couple, so they would be paramagnetic at all but the lowest temperatures.", "This is the lowest state found from seven collinear starts. The list's distances and energies, per Ce, are from rougher runs with fewer k-points, on the structure relaxed from parallel spins. With the full k-points, and relaxed only where that promised a gain, this state lies 0.4 meV per Ce below parallel spins. Relaxing this order promised next to no gain, so its structure is the one to which the parallel start relaxed. The list leaves out the state without moments, which lies at +697.", "Beside the open 4f shell of trivalent Ce, the gap in r²SCAN+rVV10 usually opens at the 4f levels, and one of this size was typically a third of HSE06's in our tests."]}}